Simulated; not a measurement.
{"formula": "SrCu4Al6", "space_group": "P-6m2", "property": "Bader charges", "method": {"name": "r²SCAN, with Bader's analysis of the density", "program": "our DFT code", "known_error": "In our tests on over 100 crystals, our DFT code's and VASP's mean charges of an element differed by 0.01 e in the median, and by about 0.3 e at most, in perchlorates, where our DFT code's match a calculation with all the electrons."}, "notes": ["Sites are numbered by element in the order of the structure's list, and are given only where an element's atoms differ by 0.05 e or more.", "A Bader charge is not an oxidation state: in a salt it's usually smaller, and in an alloy it also counts how the atoms share the space.", "Our own script averages the atoms' charges, and gives any maximum of the density on a bond between two like atoms of a non-metal or metalloid to those atoms.", "Electrons between the atoms, as in an electride, count as an atom's unless the density has a maximum there."], "structure": {"cell": {"a": 7.082, "c": 4.043}, "sites": [["Sr", "1a", 0, 0, 0], ["Cu", "1c", "1/3", "2/3", 0], ["Cu", "3k", 0.7887, 0.2113, 0.5], ["Al", "3j", 0.5346, 0.4654, 0], ["Al", "3k", 0.2035, 0.7965, 0.5]], "relaxed_in": "r²SCAN", "starting_structure": "a calculated one from the Alexandria database"}, "values": {"mean_charges_e": {"Sr": 1.28, "Cu": -2.05, "Al": 1.15}, "charges_of_unlike_sites_e": {"Cu1": -3.22, "Cu2": -1.66, "Al1": 1.24, "Al2": 1.07}, "mean_basin_volumes_Å3": {"Sr": 17.9, "Cu": 22.8, "Al": 11.1}}, "ground_state": {"method": "r²SCAN", "program": "our DFT code", "energy_above_hull_meV_per_atom": 38, "magnetic_order": "none"}, "run_times": {"this_property": ["Our DFT code, r²SCAN single point with Bader charges (11 atoms, 588 k-points): 38 s on 4 vCPUs (AMD EPYC)."]}}